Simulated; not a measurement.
{"formula": "AlCrS3", "space_group": "Cmc2_1", "property": "magnetic ordering temperature, exchange couplings and magnons", "method": {"name": "r²SCAN+rVV10 fit to collinear orders' energies, with a classical Monte Carlo", "program": "The DFT code and UppASD 6.0.2", "known_error": "On insulators in our tests, it came within a quarter of the measured ordering temperature for 8 of 17, and was mostly too high."}, "notes": ["These values belong to the calculated collinear order, which may well not be the real one, and another order would have others.", "The couplings are from the energies of collinear orders, with the relaxed crystal held. 13 runs were made, in cells of up to 20 atoms. The k-meshes have 24 to 60 points.", "The model leaves out anisotropy, which can hold a collinear order against a small gain.", "The Curie–Weiss temperature is much rougher than an ordering temperature, and can have the wrong sign where couplings compete.", "A coupling's neighbours are the number of such pairs that an atom of its first site has, on average.", "With the same couplings, quantum spins S would have mean-field and Curie–Weiss temperatures (S + 1)/S times as large as these classical ones.", "For Cr, Mn, Fe and Ni, r²SCAN's couplings are about 1.2 to 2.2 times too strong (judging by Alaei et al., arXiv:2504.15764). Classical spins order too low, which partly hides that in the temperature.", "The remaining notes are on the crystal's structure and ground state.", "Without a U, the gap in r²SCAN+rVV10 of a compound with moments on an open d shell can be several times too narrow.", "r²SCAN+rVV10 can choose the wrong magnetic order, or give one to a crystal that really has none."], "caution": "Some of these results are doubtful; see the notes after them.", "structure": {"cell": {"a": 3.596, "b": 18.402, "c": 5.832}, "sites": [["Al", "4a", 0, 0.1182, 0], ["Cr", "4a", 0, 0.3282, 0.0683], ["S", "4a", 0, 0.1111, 0.3778], ["S", "4a", 0, 0.2253, 0.8021], ["S", "4a", 0, 0.4324, 0.3334]], "relaxed_in": "r²SCAN+rVV10", "starting_structure": "a calculated one from the Alexandria database"}, "values": {"curie_temperature_K": null, "mean_field_temperature_K": null, "curie_weiss_temperature_K": 120, "model_keeps_the_order": false, "magnon_bandwidth_meV": null, "mean_spins_with_what_they_induce_μB": {"Cr": 3.0}, "chief_couplings": [{"pair": "Cr–Cr", "distance_Å": 3.6, "neighbours": 2, "J_meV": 11.7}, {"pair": "Cr–Cr", "distance_Å": 4.48, "neighbours": 4, "J_meV": 3.0}, {"pair": "Cr–Cr", "distance_Å": 5.83, "neighbours": 2, "J_meV": -1.3}, {"pair": "Cr–Cr", "distance_Å": 6.85, "neighbours": 4, "J_meV": -0.5}, {"pair": "Cr–Cr", "distance_Å": 6.96, "neighbours": 2, "J_meV": 0.31}]}, "ground_state": {"method": "r²SCAN+rVV10", "program": "dft", "energy_above_hull_meV_per_atom": 13, "magnetic_order": "ferromagnetic"}, "notes_on_the_results": {"notes": ["They are fitted to E = −Σ J e·e over pairs of unit vectors, so a positive J favours parallel spins. There are 5 couplings, out to 7.0 Å, which take in those of longer bonds. The fit has no separate term for one bond within that reach. The fit misses the energies by 0.11 meV per spin, where those energies span 28 meV per spin.", "All of one atom's couplings add up to: Cr +31.1 meV.", "Cooled in UppASD, the model ends in a spiral or canted state, 0.57 meV per spin below this order. That gain is 3.5% of the cooled state's energy. In that state the Cr–Cr pairs at 4.48 Å that are parallel in this order have a mean cosine of +0.66, and the Cr–Cr pairs at 5.83 Å that are parallel in this order have a mean cosine of −0.14.", "In a classical Monte Carlo (UppASD) the cooled state orders at 48 K, against 125 K in mean field. Since that state isn't the collinear order that was calculated, neither of its temperatures is given as a value. In one direction its order has next to no stiffness, since its layers or chains are hardly coupled or since couplings cancel, and a lone layer or chain of such spins never quite orders. So the Monte Carlo's figure is only an estimate: the temperature at which the order spreads across the finite sample that was simulated, or across one of its layers. Whether and where the real crystal orders would depend on its anisotropy and on quantum fluctuations, which are left out.", "The remaining notes are on the crystal's structure and ground state.", "The crystal lies 13 meV per atom above another structure of this formula, one built by analogy with a form of GaCrSe₃, in space group Pnma."]}, "run_times": {"this_property": ["r²SCAN+rVV10 single point, 5 runs (spin-polarised): from 14 s (10 atoms, 60 k-points) to 26 s (20 atoms, 24 k-points) on 4 vCPUs (AMD EPYC), summing to 93 s.", "r²SCAN+rVV10 single point, 8 runs (20 atoms, spin-polarised): from 7 s to 12 s (both of those: 24 k-points) on 16 vCPUs (AMD EPYC), summing to 72 s.", "UppASD, classical Heisenberg Monte Carlo temperature scan with the model's ground state (2 spins and 14 couplings per cell, supercells of some thousands of spins): 19 s on 16 vCPUs (Intel Xeon).", "Together these used 30 vCPU-minutes."]}}